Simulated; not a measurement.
{"formula": "C4H12N6O4S2", "space_group": "C2/c", "property": "Bader charges", "method": {"name": "r²SCAN+rVV10, with Bader's analysis of the density", "program": "our DFT code", "known_error": "In our tests on over 100 crystals, our DFT code's and VASP's mean charges of an element differed by 0.01 e in the median, and by about 0.3 e at most, in perchlorates, where our DFT code's match a calculation with all the electrons."}, "notes": ["Sites are numbered by element in the order of the structure's list, and are given only where an element's atoms differ by 0.05 e or more.", "A Bader charge is not an oxidation state: in a salt it's usually smaller, and in an alloy it also counts how the atoms share the space.", "Our own script averages the atoms' charges, and gives any maximum of the density on a bond between two like atoms of a non-metal or metalloid to those atoms.", "The remaining notes are on the crystal's structure and ground state.", "In a crystal of molecules, the gap in r²SCAN+rVV10 was typically 35 to 45% narrower than by G₀W₀ in our tests."], "structure": {"cell": {"a": 19.593, "b": 6.39, "c": 9.219, "beta": 113.18}, "sites": [["C", "8f", 0.0096, 0.2503, 0.1828], ["C", "8f", 0.0638, 0.2382, 0.9912], ["H", "8f", 0.0774, 0.2354, 0.7869], ["H", "8f", 0.1369, 0.3335, 0.5555], ["H", "8f", 0.1584, 0.1774, 0.9587], ["H", "8f", 0.2114, 0.2139, 0.6062], ["H", "8f", 0.2249, 0.4273, 0.81], ["H", "8f", 0.2247, 0.4913, 0.474], ["O", "8f", 0.1909, 0.3543, 0.6103], ["O", "8f", 0.2436, 0.0256, 0.0826], ["N", "8f", 0.0096, 0.2549, 0.5718], ["N", "8f", 0.0391, 0.2627, 0.4624], ["N", "8f", 0.1056, 0.2343, 0.9074], ["S", "8f", 0.1006, 0.2298, 0.1974]], "relaxed_in": "r²SCAN+rVV10", "starting_structure": "a measured one from the Crystallography Open Database"}, "values": {"mean_charges_e": {"C": 0.79, "H": 0.59, "O": -1.27, "N": -0.95, "S": 0.28}, "charges_of_unlike_sites_e": {"C1": 0.51, "C2": 1.07, "H1": 0.51, "H2": 0.62, "H3": 0.51, "H4": 0.63, "H5": 0.64, "H6": 0.63, "N1": -0.75, "N2": -0.77, "N3": -1.34}, "mean_basin_volumes_Å3": {"C": 7.1, "H": 2.0, "O": 19.0, "N": 14.0, "S": 25.2}}, "ground_state": {"method": "r²SCAN+rVV10", "program": "our DFT code", "energy_above_hull_meV_per_atom": 149, "magnetic_order": "none"}, "notes_on_the_results": {"notes": ["The remaining notes are on the crystal's structure and ground state.", "Its volume ends 8% smaller than in the measured structure from which it began. The calculation leaves out thermal and zero-point expansion."]}, "run_times": {"this_property": ["Our DFT code, r²SCAN+rVV10 single point with Bader charges (56 atoms, 80 k-points): 34 s on 16 vCPUs (Intel Xeon)."]}}